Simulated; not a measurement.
{"formula": "Sr2Au5Sn2", "space_group": "C2/m", "property": "relaxed structure and formation energy", "method": {"name": "r²SCAN", "program": "dft", "known_error": "On alloys and other crystals with few anions or none in our tests, it missed measured formation enthalpies by 0.05 eV per atom and volumes by 1.5% on average. Its competing phases and elements may have used any of our builds. Put on one zero, their energies agreed within 0.13 meV per atom in nine of ten, but about one magnetic run in fifty ended in another state."}, "notes": ["A learned potential took the relaxation's first steps, and DFT finished it. No distortion of lower symmetry was looked for, except any that an order of spins or orbitals brings, so the crystal may be unstable against one.", "The values with spin–orbit coupling rest on a further run, with no atom moved. All the others leave it out.", "The hull is built from a list of measured and predicted phases of these elements, in the same method. Most of those were relaxed by a learned potential and then loosely by DFT, which in a few left the potential's cell as it was.", "In our tests the cohesive energies of 22 transition metals missed by 0.4 eV per atom on average, and a compound carries its elements' errors in proportion.", "The states at the Fermi level are averaged over about 0.1 eV.", "A label such as Au1 counts that element's sites, in the structure's order.", "The formation energy is relative to fcc Sr (ferromagnetic in r²SCAN, unlike the real metal; the moments lower that metal by about 8 meV per Sr atom), fcc Au and grey Sn.", "Our list of phases has no other structure of this formula, so none was compared.", "r²SCAN puts grey tin, the reference for Sn, about 0.1 eV per atom too far below white tin, the metal (against the real difference in Mehl et al., arXiv:2010.07168). So a metal's formation energy can be about 0.1 eV too high for each Sn atom, as our fit to measured intermetallics also finds, with a wide scatter. That changes its energy above the hull only where elemental Sn is a competing phase."], "values": {"formation_energy_eV_per_atom": -0.5, "energy_above_hull_meV_per_atom": 111, "cohesive_energy_eV_per_atom": 3.53, "band_gap_eV": 0.0, "states_at_fermi_level_per_eV_per_atom": 0.39, "unenhanced_sommerfeld_coefficient_mJ_per_K2_per_mol_of_atoms": 0.93, "density_g_per_cm3": 10.15, "volume_Å3_per_atom": 25.4, "magnetic_order": "none", "formation_energy_with_spin_orbit_eV_per_atom": -0.502, "band_gap_with_spin_orbit_eV": 0.0, "states_at_fermi_level_with_spin_orbit_per_eV_per_atom": 0.37, "dimensions_of_bonding": 3, "is_polar": false, "nearest_neighbours_Å": {"Au–Sn": 2.73, "Au–Au": 2.74, "Sr–Au": 3.22}, "neighbours": {"Sr": "9 Au at 3.22 to 3.89 Å and 3 Sn (2 at 3.57 and 1 at 3.59 Å)", "Au1": "2 Sn at 2.73 Å, 2 Au at 2.74 Å and 4 Sr at 3.25 Å", "Au2": "4 Au (1 at 2.74, 2 at 2.98 and 1 at 3.32 Å), 2 Sn at 2.78 and 2.99 Å and 3 Sr (2 at 3.22 and 1 at 3.25 Å)", "Au3": "3 Sn (2 at 2.75 and 1 at 2.97 Å), 2 Au at 2.98 Å and 4 Sr (1 at 3.37, 2 at 3.49 and 1 at 3.89 Å)", "Sn": "6 Au at 2.73 to 2.99 Å and 3 Sr (2 at 3.57 and 1 at 3.59 Å)"}, "shortest_distances_of_other_pairs_Å": {"Sn–Sn": 3.85}, "lowest_mixture_of_other_formulas": [{"formula": "Sr3Au8Sn3", "space_group": "Pnnm", "share_of_atoms": 0.778, "formation_energy_eV_per_atom": -0.597, "structure_is_from": "the Materials Project"}, {"formula": "SrAu2Sn2", "space_group": "P4/nmm", "share_of_atoms": 0.139, "formation_energy_eV_per_atom": -0.585, "structure_is_from": "the Materials Project"}, {"formula": "SrAu2", "space_group": "Imma", "share_of_atoms": 0.083, "formation_energy_eV_per_atom": -0.793, "structure_is_from": "the Materials Project"}], "energy_above_that_mixture_meV_per_atom": 111}, "structure": {"cell": {"a": 14.653, "b": 4.816, "c": 7.257, "beta": 116.78}, "sites": [["Sr", "4i", 0.3382, 0, 0.9272], ["Au", "2a", 0, 0, 0], ["Au", "4i", 0.091, 0, 0.7426], ["Au", "4i", 0.3332, 0, 0.3872], ["Sn", "4i", 0.1353, 0, 0.4089]], "relaxed_in": "r²SCAN", "before_relaxation": {"source": "a calculated one from the Alexandria database", "space_group": "C2/m", "cell": {"a": 14.843, "b": 4.889, "c": 7.312, "beta": 117.41}, "sites": [["Sr", "4i", 0.3388, 0, 0.9286], ["Au", "2a", 0, 0, 0], ["Au", "4i", 0.0914, 0, 0.7444], ["Au", "4i", 0.3318, 0, 0.3831], ["Sn", "4i", 0.137, 0, 0.412]]}}, "notes_on_the_results": {"notes": ["No lower state came from starting with parallel spins."]}, "run_times": {"relaxation_and_ground_state": ["The learned potential PET-MAD, first guess at the structure, which DFT may not use (9 atoms): 15 s on 4 vCPUs (Intel Xeon).", "r²SCAN single point, 2 runs (9 atoms): 8 s (160 k-points, light settings) and 9 s (50 k-points, spin-polarised) on 4 vCPUs (AMD EPYC).", "r²SCAN single point, 3 runs (9 atoms): from 6 s to 12 s (both of those: 160 k-points, spin-polarised, light settings) on 16 vCPUs, summing to 26 s.", "r²SCAN relaxation, 2 runs (9 atoms): 33 s (200 k-points, 6 steps) and 63 s (420 k-points, 5 steps) on 16 vCPUs (Intel Xeon).", "r²SCAN single point with band energies (9 atoms, 192 k-points, bands at 264 k-points): 15 s on 16 vCPUs (Intel Xeon).", "r²SCAN single point with density of states (9 atoms, 80 k-points, 640-point k-mesh for the density of states): 11 s on 16 vCPUs (AMD EPYC).", "r²SCAN+SOC single point with density of states (9 atoms, 80 k-points, 640-point k-mesh for the density of states): 72 s on 16 vCPUs (Intel Xeon).", "Together these used 61 vCPU-minutes."]}}